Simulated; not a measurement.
{"formula": "Mg4ZnIn5", "space_group": "P-1", "property": "electric field gradients and quadrupole couplings", "method": {"name": "r²SCAN", "program": "dft", "known_error": "In our tests on 74 crystals, 83 quadrupole couplings of various elements lay typically 10% from the measured ones, and within 25% four times in five, though small ones can be far off."}, "notes": ["The gradients are for atoms at rest. Vzz is the tensor's principal value of largest size. A coupling is the size of eQVzz/h, for the isotope's tabulated quadrupole moment Q (Stone, IAEA, INDC(NDS)-0833, 2021). A site's number counts its element's sites in the structure's order.", "Spin–orbit coupling is left out, which can move the gradients at and beside In. In our tests it moved some heavy elements' by next to nothing, and Bi's in Bi₂Se₃ by over half."], "caution": "Some of these results are doubtful; see the notes after them.", "values": {"sites": {"Mg1": {"Vzz_1e21_V_per_m2": -0.22, "asymmetry": 0.19, "isotope": "25Mg", "quadrupole_coupling_size_MHz": 1.05, "highest_NQR_line_MHz": 0.312}, "Mg2": {"Vzz_1e21_V_per_m2": 0.15, "asymmetry": 0.91, "isotope": "25Mg", "quadrupole_coupling_size_MHz": 0.707, "highest_NQR_line_MHz": 0.19}, "Zn": {"Vzz_1e21_V_per_m2": 0.97, "asymmetry": 0.14, "isotope": "67Zn", "quadrupole_coupling_size_MHz": 2.87, "highest_NQR_line_MHz": 0.858}, "In1": {"Vzz_1e21_V_per_m2": 3.9, "asymmetry": 0.28, "Vzz_axis": "at 72° to its shortest bond (to Mg)", "isotope": "115In", "quadrupole_coupling_size_MHz": 72.8, "highest_NQR_line_MHz": 12.1}, "In2": {"Vzz_1e21_V_per_m2": -3.75, "asymmetry": 0.56, "Vzz_axis": "at 33° to its shortest bond (to Mg)", "isotope": "115In", "quadrupole_coupling_size_MHz": 70.0, "highest_NQR_line_MHz": 11.4}, "In3": {"Vzz_1e21_V_per_m2": -6.05, "asymmetry": 0.23, "Vzz_axis": "at 28° to its shortest bond (to Mg)", "isotope": "115In", "quadrupole_coupling_size_MHz": 113, "highest_NQR_line_MHz": 18.7}}}, "structure": {"cell": {"a": 5.492, "b": 6.234, "c": 7.094, "alpha": 76.66, "beta": 75.18, "gamma": 74.18}, "sites": [["Mg", "2i", 0.2011, 0.2996, 0.6062], ["Mg", "2i", 0.3964, 0.1075, 0.1909], ["Zn", "1a", 0, 0, 0], ["In", "1c", 0, 0.5, 0], ["In", "2i", 0.2029, 0.8121, 0.608], ["In", "2i", 0.3836, 0.615, 0.2056]], "relaxed_in": "r²SCAN", "starting_structure": "a calculated one from the Alexandria database"}, "ground_state": {"method": "r²SCAN", "program": "dft", "energy_above_hull_meV_per_atom": 50, "magnetic_order": "none"}, "notes_on_the_results": {"notes": ["At In2, a coarser mesh of k-points changes the gradient by 8%.", "By Löwdin's projections, In1's p orbital along the axis of Vzz holds 0.65 electrons, and the two across it 0.88 each on average; In2's p orbital along the axis of Vzz holds 1.06 electrons, and the two across it 0.85 each on average; In3's p orbital along the axis of Vzz holds 1.08 electrons, and the two across it 0.80 each on average. These counts move charge from anions to cations, so they compare only between sites with like neighbours, and to about 0.03 electron. In our tests such counts followed large changes of a gradient, but not always those of about 10%.", "At Mg1, Mg2 and Zn, a coarser mesh of k-points may change the gradient by up to a quarter, or by 0.04 × 10²¹ V/m² where it is small.", "Where the asymmetry is near 1, Vzz's sign and axis say little."]}, "run_times": {"this_property": ["r²SCAN single point with electric field gradients, 2 runs (10 atoms): 32 s (864 k-points) and 60 s (1,800 k-points) on 16 vCPUs (AMD EPYC).", "r²SCAN single point (10 atoms, 420 k-points): 23 s on 16 vCPUs (AMD EPYC).", "Together these used 31 vCPU-minutes."]}}